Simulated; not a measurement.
{"formula": "GaAlAs2", "space_group": "P-4m2", "property": "a dopant's or impurity's charge states, levels and formation energy", "of": {"defect": "interstitial Pd"}, "series": ["Guests between the atoms in GaAlAs2 (P-4m2)", "Pd between the atoms in different crystals"], "results": {"r²SCAN": {"method": {"name": "r²SCAN supercell at one k-point, searched from several starting structures in PBEsol, corrected for its size, and set against HSE06's band edges, with the energies of the states that are stable or nearly so from a larger supercell of 96 atoms at four k-points", "program": "VASP 6.6.1 for the supercells and the alignment of the band edges, and our DFT code for the host's permittivities, gap in HSE06 and competing phases, with our own scripts for the search, the relaxations and the size correction", "known_error": "As it's run here, against 10 measured levels of interstitials (all in Si or Ge), this method was 0.08 eV off on average, or 7% of the gap (18% at worst), where guessing mid-gap is 27% off. Any that it didn't find in the gap (2) count as at its edge. That passed our mark. As it's run here, against 33 measured levels of 4d and 5d metals on a site (21 in Si or Ge), this method was 0.18 eV off on average, or 14% of the gap (35% at worst), and mostly too high, where guessing mid-gap is 26% off. Any that it didn't find in the gap (5) count as at its edge. That passed our mark. The tests of the method as it's run here weren't blind: the calculation, and our rules for which values count, were refined after results on those cases had been seen, though nothing was fitted to them. Formation energies were checked only for 8 interstitial 3d metals in Si, and were 0.43 eV (16%) from measured ones on average, and mostly too low.", "formation_energies": "They are VASP's, all lowered by 0.02 eV, which is our DFT code's difference from it on single points at a charge of 0, each with its own elements. That is because VASP's PAW files here are lighter."}, "values": {"host_band_gap_in_HSE06_eV": 1.85, "stable_charges": [1, 0], "further_charges_may_be_stable": true, "transition_levels": [{"charges": "+1/0", "above_valence_band_eV": 0.17, "below_conduction_band_eV": 1.68}], "formation_energy_with_fermi_level_at_valence_band_top_eV": {"+3": 2.52, "+2": 2.06, "+1": 1.68, "0": 1.84}, "formation_energy_with_fermi_level_in_mid_gap_eV": 1.84, "growth_for_these_energies": {"favours_the_defect": "most", "chemical_potentials_from_elements_at_0_K_eV": {"Pd": -0.75}, "in_equilibrium_with": ["solid PdAs₂ from the Materials Project", "solid AlAs from the Materials Project", "solid PdAl from the Materials Project"]}, "unpaired_electrons": {"+1": 1, "0": 0}, "capture_of_a_carrier": {"check_of_the_relaxation_energy": {"method": "r²SCAN in VASP, on its own structures, corrected for each cell's size", "in_the_first_supercell_at_one_k_point_eV": 0.24, "in_96_atoms_with_four_k_points_eV": 0.2}, "charge_before": 1, "captures": "electron", "zero_phonon_line_eV": 1.68, "relaxation_energy_eV": 0.24, "mean_phonon_energy_meV": null, "huang_rhys_factor": null, "classical_barrier_to_nonradiative_capture_eV": null, "emission_peak_if_radiative_eV": 1.44, "emission_width_at_300_K_eV": null}}, "bader_charges": {"method": "Bader's partition of r²SCAN's density in our DFT code, on VASP's structures and spins, in units of e. They are usually much smaller than formal charges.", "by_the_cell's_charge": {"+1": {"guest": -0.27, "nearest_neighbours": [{"element": "Ga", "count": 2, "mean_charge": 0.77, "in_the_perfect_crystal": 0.79}, {"element": "Al", "count": 2, "mean_charge": 2.12, "in_the_perfect_crystal": 2.11}, {"element": "As", "count": 6, "mean_charge": -1.34, "in_the_perfect_crystal": -1.45}]}, "0": {"guest": -0.49, "nearest_neighbours": [{"element": "Ga", "count": 2, "mean_charge": 0.78, "in_the_perfect_crystal": 0.79}, {"element": "Al", "count": 4, "mean_charge": 2.11, "in_the_perfect_crystal": 2.11}, {"element": "As", "count": 4, "mean_charge": -1.39, "in_the_perfect_crystal": -1.45}]}}}, "second_code": {"method": "Our DFT code repeated the stable states in r²SCAN as single points on VASP's structures and spins, with its own PAW files and its own energies of the elements. It then searched each for a lower electronic state, with the spin free and the atoms held. The structures, the band edges, any change in a larger supercell and any hydrogen-like estimate are taken from the first calculation, so those aren't checked.", "levels_above_valence_band": {"(+1/0)": {"VASP_eV": 0.17, "dft_eV": 0.16, "difference_as_percent_of_the_gap": -0.1}}, "formation_energy_from_the_elements_in_mid_gap": {"VASP_eV": 1.12, "dft_eV": 1.09, "difference_as_percent": -2.1}, "search_by_charge": {"+1": "It found no state more than 0.05 eV lower.", "0": "It found no state more than 0.05 eV lower."}}, "g0w0": {"method": "Our DFT code ran G₀W₀ from r²SCAN, without spin–orbit coupling, on the host's own cell, with a k-mesh of 4×4×3, and on the defect's closed shells, with the supercell's 48 sites and one k-point. A closed shell's quasiparticle gives the level with the atoms held, and our own code corrects that for the cell's size, taking its charge as a point. VASP's energy of the relaxation that follows is added where an electron leaves, and subtracted where one arrives. A level that takes several electrons at once is the mean of its steps. These levels weren't converged in the cell's size or checked against measurements, and a d or f level can depend strongly on the functional from which G₀W₀ starts.", "host's_gap_eV": 2.04, "levels": {"(+1/0)": {"r²SCAN's_level_as_percent_of_HSE06's_gap": 9, "G₀W₀'s_level_above_its_valence_band_eV": 0.1, "as_percent_of_its_gap": 5, "steps": [{"from_charge": 0, "to_charge": 1, "G₀W₀'s_level_with_the_atoms_held_eV": 0.06, "r²SCAN's_relaxation_energy_eV": 0.14, "change_in_a_larger_supercell_eV": -0.11}]}}}}, "HSE06": {"method": {"name": "HSE06 supercell at one k-point, with the atoms relaxed from where r²SCAN left them after a search in PBEsol, and corrected for its size, with r²SCAN's changes of energy in a larger supercell of 96 atoms at four k-points", "program": "Our DFT code, after the semilocal runs in VASP 6.6.1, with our own scripts for the search, the relaxations and the size correction", "known_error": "As it's run here, against 9 measured levels of interstitials (all in Si or Ge), this method was 0.13 eV off on average, or 12% of the gap (28% at worst), where guessing mid-gap is 26% off. Any that it didn't find in the gap (2) count as at its edge. That missed our pass mark, since it lacked over a fifth of the levels. It gave no value for 1 more. As it's run here, against 33 measured levels of 4d and 5d metals on a site (21 in Si or Ge), this method was 0.12 eV off on average, or 10% of the gap (32% at worst), and mostly too high, where guessing mid-gap is 26% off. Any that it didn't find in the gap (6) count as at its edge. That passed our mark. The tests of the method as it's run here weren't blind: the calculation, and our rules for which values count, were refined after results on those cases had been seen, though nothing was fitted to them."}, "values": {"host_band_gap_eV": 1.85, "stable_charges": [1, 0], "further_charges_may_be_stable": true, "transition_levels": [{"charges": "+1/0", "above_valence_band_eV": 0.08, "below_conduction_band_eV": 1.76}]}}, "DD-RSH-CAM": {"method": {"name": "DD-RSH-CAM supercell at one k-point, with the atoms relaxed from where r²SCAN left them after a search in PBEsol, and corrected for its size, with r²SCAN's changes of energy in a larger supercell of 96 atoms at four k-points", "program": "Our DFT code, after the semilocal runs in VASP 6.6.1, with our own scripts for the search, the relaxations and the size correction", "known_error": "As it's run here, against 9 measured levels of interstitials (all in Si or Ge), this method was 0.23 eV off on average, or 20% of the gap (54% at worst), and mostly too high, where guessing mid-gap is 26% off. Any that it didn't find in the gap (2) count as at its edge. That missed our pass mark, since it lacked over a fifth of the levels. It gave no value for 1 more. As it's run here, against 31 measured levels of 4d and 5d metals on a site (21 in Si or Ge), this method was 0.17 eV off on average, or 13% of the gap (32% at worst), and mostly too high, where guessing mid-gap is 25% off. Any that it didn't find in the gap (6) count as at its edge. That passed our mark. It gave no value for 2 more. The tests of the method as it's run here weren't blind: the calculation, and our rules for which values count, were refined after results on those cases had been seen, though nothing was fitted to them."}, "values": {"host_band_gap_eV": 2.01, "stable_charges": [1, 0], "further_charges_may_be_stable": true, "transition_levels": [{"charges": "+1/0", "above_valence_band_eV": 0.18, "below_conduction_band_eV": 1.84}], "capture_of_a_carrier": {"check_of_the_relaxation_energy": {"method": "r²SCAN in VASP, on its own structures, corrected for each cell's size", "in_the_first_supercell_at_one_k_point_eV": 0.24, "in_96_atoms_with_four_k_points_eV": 0.2}, "charge_before": 1, "captures": "electron", "zero_phonon_line_eV": 1.84, "relaxation_energy_eV": 0.23, "mean_phonon_energy_meV": null, "huang_rhys_factor": null, "classical_barrier_to_nonradiative_capture_eV": null, "emission_peak_if_radiative_eV": 1.61, "emission_width_at_300_K_eV": null}}}}, "agreement": "The functionals r²SCAN, HSE06 and DD-RSH-CAM agree that this defect can turn positive (a donor level), and that it is stable at a charge of +1 and 0. A level counts here however deep it is, and needn't dope the crystal. Further charges may be stable in each. The one level that can be compared is (+1/0): r²SCAN, HSE06 and DD-RSH-CAM put it 9%, 4% and 9% of the way up their gaps, and differ by 5% of the gap. These results aren't independent: the hybrids start from r²SCAN's structures and spins, or from each other's, and try no other charge, and r²SCAN takes HSE06's band edges.", "formation_energy_from_the_elements_in_mid_gap": {"about": "The guest comes from its element at 0 K, and any atom that it replaces returns to its own, so no compound limits their chemical potentials. The Fermi level is in the middle of HSE06's gap, and each method has its own lowest charge there. The elements have r²SCAN's structures and magnetic orders in each method, but for weak moments and moves worth under 0.05 eV, and any change that r²SCAN found in a larger supercell is added in each. Unless it's noted otherwise, the r²SCAN and rev-vdW-DF2 values are VASP's, shifted by our DFT code's difference from it on single points in r²SCAN. The HSE06 value comes from the same code and supercells as its levels, with no dispersion forces. The rev-vdW-DF2 value comes from single points in VASP on r²SCAN's structures and spins, at each charge within 0.5 eV of the lowest in r²SCAN. HSE06's and rev-vdW-DF2's formation energies haven't been checked against measurements. HSE06's value rests on elemental Pd, and a hybrid is poorly suited to a metal with partly filled d bands.", "r²SCAN": {"program": "VASP, shifted towards our DFT code", "charge": 0, "energy_eV": 1.09}, "HSE06": {"program": "our DFT code", "charge": 0, "energy_eV": 0.65, "by_charge_with_fermi_level_at_valence_band_top_eV": {"+1": 0.57, "0": 0.65}}, "rev-vdW-DF2": {"program": "VASP, shifted towards our DFT code", "charge": 0, "energy_eV": 1.02}, "agreement": {"on_the_sign": "they agree", "spread_eV": 0.44, "spread_as_percent_of_the_mean_size": 48}}, "explaining_quantities": {"about": "These are for the first supercell, and the charges that came out stable, except those whose energy is only an estimate. Each functional relaxes from the last one's structure, and stops once it's predicted to gain under 8 meV more (16 in r²SCAN, after its first step), so distances may be a few hundredths of an Å off its own minimum, or still the last one's. One k-point can split bonds that should be equal, by as much as 6% for a soft centre in a narrow gap, and so a splitting of that size doesn't show a real distortion. A guest's move off its site may be false too. Orbitals are Kohn–Sham ones at the supercell's one k-point, which misses the band edges, and count from that functional's own valence-band top with no correction for the cell's charge, so they aren't transition levels. The nearest atoms needn't all be bonded.", "host_band_edges_on_r²SCAN's_structure_with_the_mean_potentials_aligned": {"r²SCAN": {"valence_band_top_eV": 0.0, "conduction_band_bottom_eV": 1.45}, "HSE06": {"valence_band_top_eV": -0.2, "conduction_band_bottom_eV": 1.65}}, "host_static_permittivity_in_r²SCAN_principal_values": [11.8, 11.8, 11.8], "r²SCAN": {"moments_and_shares": "within VASP's atomic spheres", "by_charge": {"+1": {"no_atom_moved_in_this_functional": true, "nearest_atoms_Å": {"Ga": [2.56, 2.57], "Al": [2.56, 2.58], "As": [2.8, 2.8, 2.81, 2.82, 2.92, 2.94]}, "largest_move_of_a_host_atom_Å": 0.15, "the_cell's_moment_μB": 1, "moment_on_the_guest_μB": 0.32, "highest_filled_orbital": {"eV": -0.03, "percent_on_the_guest": 23}, "lowest_empty_orbital": {"eV": 0.31, "percent_on_the_guest": 44}}, "0": {"no_atom_moved_in_this_functional": true, "nearest_atoms_Å": {"As": [2.58, 2.6, 2.61, 2.61], "Al": [2.75, 2.76, 2.79, 2.79], "Ga": [2.8, 2.9]}, "largest_move_of_a_host_atom_Å": 0.17, "the_cell's_moment_μB": 0, "highest_filled_orbital": {"eV": 0.07, "percent_on_the_guest": 17}, "lowest_empty_orbital": {"eV": 1.94, "percent_on_the_guest": 16}}}}, "HSE06": {"moments_and_shares": "Hirshfeld's and Voronoi's, in our DFT code", "by_charge": {"+1": {"nearest_atoms_Å": {"Al": [2.57, 2.58], "Ga": [2.58, 2.59], "As": [2.8, 2.8, 2.81, 2.81, 2.93, 2.95]}, "largest_move_of_a_host_atom_Å": 0.17, "the_cell's_moment_μB": 1, "moment_on_the_guest_μB": 0.36, "highest_filled_orbital": {"eV": -0.12, "percent_on_the_guest": 8}, "lowest_empty_orbital": {"eV": 0.73, "percent_on_the_guest": 32}}, "0": {"nearest_atoms_Å": {"As": [2.57, 2.59, 2.61, 2.61], "Al": [2.76, 2.77, 2.8, 2.81], "Ga": [2.81, 2.91]}, "largest_move_of_a_host_atom_Å": 0.16, "the_cell's_moment_μB": 0, "highest_filled_orbital": {"eV": 0.02, "percent_on_the_guest": 8}, "lowest_empty_orbital": {"eV": 2.37, "percent_on_the_guest": 7}}}}, "DD-RSH-CAM": {"moments_and_shares": "Hirshfeld's and Voronoi's, in our DFT code", "by_charge": {"+1": {"nearest_atoms_Å": {"Al": [2.57, 2.58], "Ga": [2.58, 2.6], "As": [2.8, 2.8, 2.81, 2.81, 2.93, 2.96]}, "largest_move_of_a_host_atom_Å": 0.17, "the_cell's_moment_μB": 1, "moment_on_the_guest_μB": 0.41, "highest_filled_orbital": {"eV": -0.16, "percent_on_the_guest": 4}, "lowest_empty_orbital": {"eV": 0.99, "percent_on_the_guest": 35}}, "0": {"nearest_atoms_Å": {"As": [2.57, 2.58, 2.6, 2.61], "Al": [2.76, 2.77, 2.8, 2.81], "Ga": [2.81, 2.91]}, "largest_move_of_a_host_atom_Å": 0.16, "the_cell's_moment_μB": 0, "highest_filled_orbital": {"eV": 0.0, "percent_on_the_guest": 6}, "lowest_empty_orbital": {"eV": 2.48, "percent_on_the_guest": 6}}}}}, "structure": {"host": {"relaxed_in": "r²SCAN", "relaxed_by": "our DFT code", "cell": {"a": 4.014, "c": 5.669}, "sites": [["Ga", "1a", 0, 0, 0], ["Al", "1c", 0.5, 0.5, 0.5], ["As", "2g", 0, 0.5, 0.2507]], "starting_structure": "an ordered model of a disordered alloy, made by putting other elements into a structure from the Materials Project or the Crystallography Open Database and relaxing it with the learned potential PET-OMat"}, "defect_in_r²SCAN": {"supercell_vectors_Å": [[-4.014, -8.028, -5.669], [4.014, -8.028, 5.669], [-8.028, 4.014, 5.669]], "the_16_nearest_atoms_from_the_guest_by_charge_Å": {"+1": [["Ga", -2.06, -0.01, -1.52], ["Al", 0.02, 2.05, 1.54], ["Ga", 2.06, -0.01, -1.55], ["Al", 0.0, -2.06, 1.55], ["As", 1.96, -2.0, 0.01], ["As", -1.97, 1.99, 0.03], ["As", 1.98, 1.99, 0.0], ["As", -1.99, -1.99, 0.06], ["As", 0.0, 0.0, 2.92], ["As", -0.01, -0.01, -2.94], ["Al", 3.98, -1.97, 1.43], ["Ga", -1.97, -4.01, -1.38], ["Al", 3.99, 1.98, 1.43], ["Al", -4.0, 1.96, 1.42], ["Ga", -1.97, 4.01, -1.4], ["Ga", 1.96, -4.02, -1.43]], "0": [["As", 2.11, 0.01, 1.49], ["As", -2.14, 0.0, 1.47], ["As", -0.02, -2.09, -1.56], ["As", -0.02, 2.09, -1.57], ["Al", 1.94, -1.95, -0.03], ["Al", 1.95, 1.95, -0.06], ["Al", -1.98, 1.97, -0.03], ["Al", -1.98, -1.97, -0.03], ["Ga", -0.01, 0.0, 2.8], ["Ga", -0.02, 0.0, -2.9], ["As", 1.96, 3.97, 1.34], ["As", 1.97, -3.98, 1.35], ["As", 3.97, -1.98, -1.41], ["As", -1.99, -3.99, 1.37], ["As", -0.01, 2.02, 4.21], ["As", 0.0, -2.01, 4.22]]}}}, "notes": {"on all the methods": ["Charges from +4 to 0 were calculated, in a supercell of 48 atoms whose images lie 10.6 Å apart. There, at one mean-value k-point, away from Γ, VASP relaxed 121 defect structures with PBEsol, and then, with r²SCAN, the best at each charge that the defect held. A relaxation stops, often at its first step in the second functional, once it is predicted to gain under 4 meV more in the first or 8 meV in the second (16 after its first step), and that gain is counted. One that runs out of steps may have up to 50 meV left. The size correction (after Kumagai and Oba) uses a static permittivity of 11.8. Of the structures in PBEsol, 84 began from random places, at charges of +3, +2, +1 and 0. An earlier best structure at each such charge was also relaxed further in PBEsol, towards a tolerance of 0.2 meV. Where PBEsol left other forms near the best there, the lowest few were relaxed in r²SCAN too. Last, four in PBEsol began from the best structure of a nearby charge. That stage, with its finds carried to nearby charges, lowered the first supercell's own state by 0.24 eV at +1. Since the first supercell's size can decide between close structures, three more of them, at a charge of 0, were relaxed in r²SCAN in a larger one too. No clearly lower state came of that.", "Only its likeliest places and some random ones were calculated, so a lower one may have been missed.", "A guest that takes a host atom's site, and leaves that atom between the others, can count as this defect too, but the search often misses such forms. The values aren't compared with those of the two as separate defects, which may cost less.", "Only the nearest neighbours are listed, so longer bonds may be left out.", "Every value leaves out spin–orbit coupling, which in r²SCAN narrows the host's gap by 0.10 eV (7%).", "The host was relaxed with its symmetry kept. On a coarser k-mesh that both codes took, VASP's gap with the supercell's PAW files differs from our DFT code's in HSE06 by −0.003 eV (−0.2%), and in DD-RSH-CAM by −0.003 eV (−0.2%).", "DD-RSH-CAM's share of exact exchange comes from the electronic permittivity in r²SCAN, and wasn't made self-consistent. Fitted to the screening in the random-phase approximation on r²SCAN's bands, its inverse range is 1.20 Å⁻¹.", "The search can still miss a lower structure. In 91 settled defects of a random sample, twelve further random starting structures at each charge that they held lowered the least energy at some Fermi level by over 0.1 eV in 11, in r²SCAN's first supercell. The median of those falls was 0.4 eV (17% of the gap), and the largest 1.9 eV. Counting unstable charges too, 27 of 424 states fell by over 0.1 eV. This record's search had one more round than was tested there, and how often that still misses a structure wasn't measured.", "At a charge of +1, the search's last stage replaced its earlier state, for a gain of under 0.5 eV. That earlier state could still be the lower in a larger supercell or a hybrid.", "To scale any error here, 0.1 eV is 5.4% of this crystal's gap in HSE06. The tests and other runs of ours that the methods' notes cite mostly used earlier builds of the programs."], "on r²SCAN": ["Aligned by the mean electrostatic potential, HSE06's valence-band top lies 0.20 eV below r²SCAN's, and its conduction-band bottom 0.19 eV above r²SCAN's, whose gap is 1.45 eV with the supercell's settings. Unless it is said below, a deep level stays put while those edges move, so its depth changes by that edge's shift.", "With r²SCAN, VASP also relaxed the states that are stable or nearly so in a larger supercell, of 96 atoms whose images lie 13.9 Å apart, and corrected them likewise. That changed their energies by +0.10 eV at +1 and 0.00 eV at 0. In that cell they and the perfect crystal were last relaxed with four k-points in place of one, which by itself changed their energies by up to 0.02 eV. The results include those changes, while the structures and the relaxation that follows a capture are the first cell's. Any other charge takes the change of the nearest one that was repeated. Counting from the valence-band top, the first cell alone gave (+1/0) at 0.27 eV. A still larger cell might move (+1/0) by up to as much again, either way.", "At a charge of +1, with one unpaired electron and 44% of the atoms' spin on one Pd, it has 2 Ga at 2.57 Å, 2 Al at 2.57 Å and 6 As at 2.80 to 2.94 Å. At a charge of 0, it has 4 As at 2.58 to 2.61 Å, 4 Al at 2.75 to 2.79 Å and 2 Ga at 2.80 to 2.90 Å.", "These energies put the crystal 4 meV per atom above its competing phases of other formulas, which is within the functional's error, so it is taken as level with them, which narrows the chemical potentials' range or fixes them. From its element at 0 K, whatever else that would form, it costs 0.75 eV less.", "At a charge of +1 the defect can capture an electron from the conduction-band bottom, which frees 1.68 eV. The atoms then rearrange, by 25.1 amu^½ Å in mass-weighted distance, and give 0.24 eV to phonons, so the emission peaks at 1.44 eV. Of that relaxation, 0.03 eV is the correction for the cell's size, mostly for the ions' polarisation beyond it. The motion and its forces are only those within the cell. An atom moves by 1.5 Å or more, even to the nearest copy of the final structure. Any error in HSE06's gap passes into these energies. So this capture's relaxation probably includes a step from one well to another, which one pair of parabolas doesn't describe, and no phonon energy, Huang–Rhys factor, barrier or width is given. This isn't the light of a transition within Pd's own d or f shells, which wasn't calculated. In our tests of an earlier version of this method in GaN, emission peaks were 0.15 to 0.9 eV too low, or 4 to 26% of its gap.", "Where Pd has a partly filled d or f shell, its levels are less sure, since r²SCAN misplaces such a shell. No run was made at a negative charge, since the search stops where PBEsol shows no level of the defect's own for more electrons, so such a state isn't ruled out.", "These numbers aren't settled, and are only for information. With the Fermi level at the valence-band top, the formation energy came out at 3.72 eV at a charge of +4.", "At a charge of +3 and +2, where it isn't stable, the last carriers may be the band's own, which only so small a cell holds near the defect. The size correction reaches 1.5 eV in the first supercell, so the energy at a charge of +3 is less sure. The level (+1/0) lies inside r²SCAN's own valence band, and would leave the gap if it moved with that edge to HSE06's.", "The chemical potentials rest on energies at 0 K in r²SCAN, by our DFT code, of the elements, the host and any competing phases, each relaxed within its symmetry and searched for lower magnetic states in small cells. Those phases were picked from lists of known and predicted crystals by earlier calculations and learned potentials' estimates, so one may have been missed. Unmeasured cells that seem to be only the host with a little of the guest weren't counted."], "on HSE06": ["Our DFT code then relaxed the perfect cell and six of the defect's structures in HSE06, on the same lattice. The perfect cell's atoms hardly moved. The valence-band top and the gap of 1.85 eV are HSE06's by our DFT code for the crystal's own cell, whose atoms were relaxed likewise, but on a k-mesh and with its symmetry kept. That hardly changed the gap.", "At each structure's end our DFT code searched for a lower electronic state, with the net spin free. The atoms were held in that search, so it can miss a state that is lower only once they have moved. At a charge of +2 it found a state 0.06 eV lower, with a net moment of 0.0 μB, which isn't counted, since a carrier is in a band or a wide orbital there, which gains too much by exchange with itself in so small a cell.", "With r²SCAN, VASP also relaxed the states that are stable or nearly so in a larger supercell, of 96 atoms whose images lie 13.9 Å apart, and corrected them likewise. That changed their energies by +0.10 eV at +1 and 0.00 eV at 0. In that cell they and the perfect crystal were last relaxed with four k-points in place of one, which by itself changed their energies by up to 0.02 eV. HSE06 wasn't run in that cell, and its energies at those charges are given the same changes. A still larger cell might move a level by up to as much again, either way. Any other charge takes the change of the nearest one that was repeated.", "As the Fermi level rises through the gap, the defect's charge goes from +1 to 0. (+1/0) lies 0.08 eV above the valence-band top and 1.76 eV below the conduction-band bottom. No negative state was found to be stable in the gap.", "Counting from the valence-band top, the study from r²SCAN's energies, in the same gap, has (+1/0) at 0.17 eV.", "At a charge of +1, with one unpaired electron and 35% of the atoms' spin on one Pd, it has 2 Al at 2.57 Å, 2 Ga at 2.58 Å and 6 As at 2.80 to 2.95 Å. At a charge of 0, it has 4 As at 2.57 to 2.61 Å, 4 Al at 2.76 to 2.81 Å and 2 Ga at 2.81 to 2.91 Å.", "The defect's own relaxation in HSE06 gained 0.02 eV at +4, 0.02 eV at +3, 0.02 eV at +2, 0.01 eV at +1 and 0.01 eV at 0.", "Where Pd has a partly filled d or f shell, its levels are less sure, since its starting structures and spins come from semilocal functionals, and a hybrid too can misplace such a shell. No run was made at a negative charge, since the search stops where PBEsol shows no level of the defect's own for more electrons, so such a state isn't ruled out.", "The level (+1/0) lies so near the valence-band top that the charge +1 may not be stable."], "on DD-RSH-CAM": ["Our DFT code then relaxed the perfect cell and six of the defect's structures in DD-RSH-CAM, on the same lattice. The perfect cell's atoms moved by up to 0.01 Å, which gained 0.01 eV, and the defect's structures were given the same moves beforehand. The valence-band top and the gap of 2.01 eV are DD-RSH-CAM's by our DFT code for the crystal's own cell, whose atoms were relaxed likewise, but on a k-mesh and with its symmetry kept. That narrowed the gap by 0.01 eV. DD-RSH-CAM's share of exact exchange falls from 100% at short range to 10% at long range, which is the inverse of the crystal's electronic permittivity, and is half way between at 0.4 Å.", "At each structure's end our DFT code searched for a lower electronic state, with the net spin free. The atoms were held in that search, so it can miss a state that is lower only once they have moved. At a charge of +2 it found a state 0.08 eV lower, with a net moment of 0.0 μB, which isn't counted, since a carrier is in a band or a wide orbital there, which gains too much by exchange with itself in so small a cell.", "With r²SCAN, VASP also relaxed the states that are stable or nearly so in a larger supercell, of 96 atoms whose images lie 13.9 Å apart, and corrected them likewise. That changed their energies by +0.10 eV at +1 and 0.00 eV at 0. In that cell they and the perfect crystal were last relaxed with four k-points in place of one, which by itself changed their energies by up to 0.02 eV. DD-RSH-CAM wasn't run in that cell, and its energies at those charges are given the same changes. A still larger cell might move a level by up to as much again, either way. Any other charge takes the change of the nearest one that was repeated.", "As the Fermi level rises through the gap, the defect's charge goes from +1 to 0. (+1/0) lies 0.18 eV above the valence-band top and 1.84 eV below the conduction-band bottom. No negative state was found to be stable in the gap.", "Counting from the valence-band top, the study from r²SCAN's energies, in HSE06's gap of 1.8 eV, has (+1/0) at 0.17 eV. That puts (+1/0) 1.68 eV below HSE06's conduction-band bottom.", "At a charge of +1, with one unpaired electron and 41% of the atoms' spin on one Pd, it has 2 Al at 2.58 Å, 2 Ga at 2.59 Å and 6 As at 2.80 to 2.96 Å. At a charge of 0, it has 4 As at 2.57 to 2.61 Å, 4 Al at 2.76 to 2.81 Å and 2 Ga at 2.81 to 2.91 Å.", "The defect's own relaxation in DD-RSH-CAM gained 0.02 eV at +4, 0.02 eV at +3, 0.02 eV at +2, 0.01 eV at +1 and 0.01 eV at 0.", "At a charge of +1 the defect can capture an electron from the conduction-band bottom, which frees 1.84 eV. The atoms then rearrange, by 25.0 amu^½ Å in mass-weighted distance, and give 0.23 eV to phonons, so the emission peaks at 1.61 eV. Of that relaxation, 0.03 eV is the correction for the cell's size, mostly for the ions' polarisation beyond it. The motion and its forces are only those within the cell. An atom moves by 1.5 Å or more, even to the nearest copy of the final structure. Any error in DD-RSH-CAM's gap passes into these energies. So this capture's relaxation probably includes a step from one well to another, which one pair of parabolas doesn't describe, and no phonon energy, Huang–Rhys factor, barrier or width is given. This isn't the light of a transition within Pd's own d or f shells, which wasn't calculated. This hybrid's light, as it's calculated here, wasn't checked against measurement.", "Where Pd has a partly filled d or f shell, its levels are less sure, since its starting structures and spins come from semilocal functionals, and a hybrid too can misplace such a shell. No run was made at a negative charge, since the search stops where PBEsol shows no level of the defect's own for more electrons, so such a state isn't ruled out."]}, "run_times": ["HSE06 single point, with a search for lower states, in our DFT code (48 atoms): 235 s on 8 vCPUs (Intel Xeon).", "HSE06 relaxation, with a search for lower states, in our DFT code, 7 runs (48 to 49 atoms): 103 to 1,001 s each on 8 vCPUs (AMD EPYC, Intel Xeon).", "HSE06 band edges of the host in our DFT code, 2 runs (4 atoms): 6 to 10 s each on 16 vCPUs (AMD EPYC, Intel Xeon).", "HSE06 relaxation of the host's own cell in our DFT code (4 atoms): 9 s on 8 vCPUs (AMD EPYC).", "DD-RSH-CAM single point, with a search for lower states, in our DFT code, 2 runs (48 to 49 atoms): 261 to 272 s each on 8 vCPUs (AMD EPYC, Intel Xeon).", "DD-RSH-CAM relaxation, with a search for lower states, in our DFT code, 8 runs (48 to 49 atoms): 252 to 1,257 s each on 8 vCPUs (AMD EPYC, Intel Xeon).", "DD-RSH-CAM band edges of the host in our DFT code, 2 runs (4 atoms): 14 to 33 s each on 16 vCPUs (AMD EPYC, Intel Xeon).", "DD-RSH-CAM relaxation of the host's own cell in our DFT code (4 atoms): 11 s on 8 vCPUs (AMD EPYC).", "HSE06 single point of a reference in our DFT code (1 atoms): 12 s on 8 vCPUs (AMD EPYC).", "r²SCAN single point, with a search for lower states, in our DFT code, 3 runs (48 to 49 atoms): 27 to 54 s each on 8 vCPUs (AMD EPYC).", "r²SCAN single point of a reference in our DFT code (1 atoms): 3 s on 8 vCPUs (AMD EPYC).", "G₀W₀ of the host in our DFT code (4 atoms): 7 s on 16 vCPUs (AMD EPYC).", "G₀W₀ of a doped supercell in our DFT code (49 atoms): 52 s on 16 vCPUs (AMD EPYC)."]}